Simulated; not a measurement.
{"subject": "a clean grain boundary", "material": "Ru (hcp)", "boundary": "(11-28)[1-100] symmetric tilt boundary", "method": "Plane-wave PAW DFT in our DFT code, at 0 K, without vibrations or spin–orbit coupling. The cell is a periodic bicrystal of 96 atoms, with two equivalent boundaries about 12 Å apart. r²SCAN relaxed its atoms (to 0.01 eV/Å, from a shaken start in place of the program's test for saddles) and its third vector, with the other two held at r²SCAN's bulk lattice. The boundary's energy is the bicrystal's excess over the perfect crystal, on the same k-points in the plane. The work of separation is the energy to part one boundary into two faces in the same repeat, so it has no plastic work and no larger reconstruction. The faces are as the cut leaves them, and may keep part of the boundary. r²SCAN relaxed the faces on a coarser mesh, and their energy is on the bicrystal's. The values in PBEsol and RPBE are single points on r²SCAN's structures, scaled evenly to each method's own bulk volume. The bicrystal's mesh has 60 k-points, a Gaussian smearing of 0.15 eV is extrapolated to none, and the smooth cutoff's middle is 450 eV in r²SCAN, 450 eV in PBEsol and 450 eV in RPBE. The search for lower electronic states was on for these energies.", "search": "Potentials only proposed the structures. 1,566 trials, many with annealing, varied the grains' slide and the boundary's number of atoms, in repeats of up to 2 coincidence cells. Most ran on the learned potential NEP89, and the learned potential PET-MAD ranked the best. The first two searches, which were independent, ended on the same energy. r²SCAN relaxed 4 candidates, and this is the lowest that ended soundly, or the simplest within 0.003 J/m² plus 0.7% of it. The cut is the weakest that the potential found among 75 flat and wavy ones, with the two weakest compared in r²SCAN.", "lab_check": "This sort missed its lab check, of clean boundaries in metals. The median of three of our higher-energy boundaries stood for a polycrystal. The energies were measured hot, and ours are at 0 K. Works of separation are unchecked.", "our_tests": "These are of samples from all our crystals. Of 62 boundaries searched again, about three times as long and from other seeds, 4 fell by 3 to 5% in energy and no other by over 1%. In 30, grains 1.7 times as thick changed the energy by 1.3% on average (at most 6.5%), and the excess volume by 0.03 Å (10% of its mean). Relaxing 13 again, with no symmetry and the program's own tolerances and test for saddles, left 12 within 0.5%, while one grain of the other transformed. On six, VASP's r²SCAN was within 3% of our DFT code's in the work of separation, and in the energy within 4%, or 0.003 J/m² for a twin of 0.02.", "geometry": {"relation": "The upper grain is the lower one turned by 180° about the boundary's normal.", "disorientation_deg": 43, "lower_grain's_directions": {"x": "[1-100]", "y": "[44-8-3]"}, "r²SCAN_lattice_constants_A": [2.704, 2.704, 4.262], "in_series": ["symmetric tilt about [1-100], at 43° (the tilt angle, which is 0° on (0001))"]}, "boundary_energy_J_m2": {"r²SCAN": 2.112, "PBEsol": 2.265, "RPBE": 1.935}, "work_of_separation_J_m2": {"r²SCAN": 4.52, "PBEsol": 4.87, "RPBE": 3.74}, "agreement": "The methods agree on the sign of the boundary's energy, and span 16% of r²SCAN's value. The methods agree on the sign of the work of separation, and span 25% of r²SCAN's value.", "r²SCAN_form": {"about": "A bond joins atoms within 3.24 Å. An atom is disturbed if its nearest shells, of twelve or more atoms, lie, as a root mean square, over a tenth of the shortest bond from their places in either grain. A hole's radius is the distance from its middle to the nearest nucleus. Counts are for one boundary.", "excess_volume_A3_per_A2": 0.28, "repeat_in_coincidence_cells": 1, "repeat's_area_A2": 54.5, "the_boundary's_plane_is": "no mirror or glide plane", "disturbed_atoms_per_nm2": 36.7, "net_bonds_missing_per_nm2": 22.0, "bonds_cut_in_separation_per_nm2": 44.1, "shortest_distances_A": {"bicrystal": {"Ru–Ru": 2.45}, "bulk": {"Ru–Ru": 2.64}}, "roomiest_hole's_radius_A": {"bicrystal": 2.11, "bulk": 1.89}}, "r²SCAN_sites": {"about": "The 12 most disturbed of the boundary's unlike sites, and then the bulk's.", "columns": ["element", "height_over_the_boundary_A", "in_each_repeat", "bonds", "shortest_bond_A", "mean_bond_A", "voronoi_volume_A3", "bader_charge_e"], "rows": [["Ru", 0.02, 2, 10, 2.5, 2.63, 13.9, -0.02], ["Ru", 1.02, 2, 10, 2.45, 2.63, 13.7, -0.04], ["Ru", 0.33, 2, 10, 2.47, 2.69, 14.8, 0.02], ["Ru", 1.8, 2, 11, 2.63, 2.71, 15.0, -0.01], ["Ru", 1.26, 2, 11, 2.57, 2.71, 15.0, 0.01], ["Ru", 0.97, 2, 11, 2.45, 2.67, 13.8, -0.03], ["Ru", 2.39, 2, 11, 2.5, 2.67, 13.9, 0.0], ["Ru", 1.31, 2, 12, 2.54, 2.73, 14.5, -0.02], ["Ru", 1.93, 2, 11, 2.53, 2.64, 13.8, 0.01], ["Ru", 2.82, 2, 11, 2.6, 2.68, 14.3, 0.01], ["Ru", 2.42, 2, 12, 2.57, 2.66, 13.3, 0.0], ["Ru", 2.9, 2, 12, 2.61, 2.69, 13.7, 0.0], ["Ru", "bulk", null, 12, 2.64, 2.67, 13.5, 0.0]]}, "r²SCAN_other_forms": [{"repeat_in_coincidence_cells": 1, "boundary_energy_J_m2": 2.162, "excess_volume_A3_per_A2": 0.33}, {"repeat_in_coincidence_cells": 1, "boundary_energy_J_m2": 2.176, "excess_volume_A3_per_A2": 0.31}], "r²SCAN_structure": {"about": "The relaxed bicrystal, in Cartesian Å. One boundary lies at z = 12.18, and the other at about 0.", "cell": [[4.684, 0.0, 0.0], [0.0, 11.626, 0.0], [0.0, 0.0, 24.358]], "atoms": ["Ru 0.16 4.67 0.02", "Ru 2.45 5.61 0.33", "Ru 0.38 7.11 0.97", "Ru 3.37 1.47 1.02", "Ru 1.05 2.56 1.26", "Ru 2.59 8.32 1.31", "Ru 0.37 9.69 1.80", "Ru 3.36 3.83 1.93", "Ru 2.65 10.89 2.39", "Ru 1.06 5.08 2.42", "Ru 0.32 0.51 2.82", "Ru 3.40 6.35 2.90", "Ru 1.08 7.63 3.37", "Ru 2.60 1.81 3.38", "Ru 3.44 8.86 3.85", "Ru 0.28 3.03 3.89", "Ru 1.07 10.14 4.30", "Ru 2.64 4.33 4.36", "Ru 3.43 11.38 4.87", "Ru 0.28 5.58 4.87", "Ru 1.06 1.01 5.31", "Ru 2.63 6.85 5.34", "Ru 3.41 2.28 5.86", "Ru 0.29 8.09 5.86", "Ru 2.64 9.35 6.32", "Ru 1.06 3.54 6.32", "Ru 0.29 10.59 6.84", "Ru 3.40 4.80 6.86", "Ru 2.62 0.23 7.31", "Ru 1.09 6.06 7.31", "Ru 0.29 1.48 7.82", "Ru 3.42 7.30 7.88", "Ru 2.62 2.78 8.29", "Ru 1.09 8.58 8.33", "Ru 0.26 4.00 8.80", "Ru 3.42 9.80 8.81", "Ru 1.06 11.09 9.28", "Ru 2.66 5.30 9.35", "Ru 3.40 0.74 9.76", "Ru 0.31 6.55 9.78", "Ru 1.02 1.98 10.25", "Ru 2.72 7.74 10.37", "Ru 0.25 9.12 10.87", "Ru 3.40 3.25 10.92", "Ru 1.03 4.34 11.16", "Ru 2.72 10.33 11.21", "Ru 0.11 0.20 11.85", "Ru 2.50 1.14 12.16", "Ru 4.52 6.95 12.20", "Ru 2.23 6.01 12.51", "Ru 4.30 4.51 13.15", "Ru 1.32 10.15 13.20", "Ru 3.63 9.06 13.44", "Ru 2.10 3.30 13.49", "Ru 4.31 1.93 13.98", "Ru 1.32 7.79 14.11", "Ru 2.03 0.74 14.57", "Ru 3.63 6.55 14.60", "Ru 4.37 11.11 15.00", "Ru 1.28 5.28 15.08", "Ru 3.60 3.99 15.55", "Ru 2.08 9.81 15.56", "Ru 1.25 2.77 16.03", "Ru 4.40 8.59 16.06", "Ru 3.61 1.49 16.48", "Ru 2.05 7.30 16.54", "Ru 1.25 0.24 17.05", "Ru 4.40 6.05 17.05", "Ru 3.63 10.61 17.49", "Ru 2.05 4.78 17.52", "Ru 1.28 9.35 18.03", "Ru 4.39 3.54 18.04", "Ru 2.05 2.27 18.50", "Ru 3.62 8.09 18.50", "Ru 4.39 1.04 19.02", "Ru 1.29 6.83 19.04", "Ru 2.06 11.39 19.48", "Ru 3.59 5.57 19.49", "Ru 4.39 10.14 20.00", "Ru 1.27 4.32 20.06", "Ru 2.06 8.85 20.47", "Ru 3.59 3.04 20.51", "Ru 4.42 7.63 20.98", "Ru 1.26 1.82 20.99", "Ru 3.62 0.54 21.46", "Ru 2.03 6.33 21.53", "Ru 1.29 10.89 21.94", "Ru 4.37 5.07 21.96", "Ru 3.67 9.64 22.43", "Ru 1.97 3.88 22.55", "Ru 4.44 2.51 23.05", "Ru 1.29 8.38 23.10", "Ru 3.66 7.29 23.34", "Ru 1.96 1.30 23.39", "Ru 4.58 11.42 24.03", "Ru 2.18 10.48 24.34"]}, "notes_on_the_results": {"doubts": ["In r²SCAN the cleaved cell is spin-polarised."]}, "run_times": ["search for the boundary's low forms, on the learned potential NEP89 (in LAMMPS) and the learned potential PET-MAD, 2 runs: 418 to 1,195 s each on 16 vCPUs (AMD EPYC).", "r²SCAN relaxation of the bulk, in our DFT code (2 atoms): 21 s on 16 vCPUs (AMD EPYC).", "r²SCAN relaxation of one form of the boundary, with single points of it and of the perfect crystal, in our DFT code, 3 runs (96 atoms): 457 to 551 s each on 16 vCPUs (AMD EPYC).", "r²SCAN relaxation of one form of the boundary, with single points of it and of the perfect crystal, in our DFT code (190 atoms): 1,085 s on 32 vCPUs (Intel Xeon).", "r²SCAN single points of the bicrystal and the perfect crystal, in our DFT code, 3 runs (96 atoms): 2,022 to 3,008 s each on 16 vCPUs (AMD EPYC).", "search for the weakest cut, on the learned potential PET-MAD (96 atoms): 114 s on 16 vCPUs (AMD EPYC).", "r²SCAN relaxation and single point of the cleaved cell, in our DFT code, 2 runs (96 atoms): 3,422 to 4,084 s each on 32 vCPUs (AMD EPYC).", "PBEsol relaxation of the bulk, in our DFT code (2 atoms): 17 s on 16 vCPUs (AMD EPYC).", "PBEsol single points of the bicrystal and the perfect crystal, in our DFT code (96 atoms): 1,312 s on 16 vCPUs (AMD EPYC).", "PBEsol single point of the cleaved cell, in our DFT code (96 atoms): 447 s on 32 vCPUs (AMD EPYC).", "RPBE relaxation of the bulk, in our DFT code (2 atoms): 17 s on 16 vCPUs (AMD EPYC).", "RPBE single points of the bicrystal and the perfect crystal, in our DFT code (96 atoms): 1,371 s on 16 vCPUs (AMD EPYC).", "RPBE single point of the cleaved cell, in our DFT code (96 atoms): 607 s on 32 vCPUs (AMD EPYC)."]}